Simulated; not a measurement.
{"property": "how strain changes a hop's barrier", "host": "quartz-type GeO2", "formula": "GeO2", "defect": "an interstitial Cu", "symbol": "Cu_i", "method": "Plane-wave PAW DFT, in a supercell of 126 sites with one k-point away from Γ, Gaussian smearing of 0.01 eV and no symmetry, at 0 K and without vibrations, dispersion or spin–orbit coupling. The starts are the lowest form and the highest saddle of the lowest path for long-range travel that a search with elastic bands had found in r²SCAN, without strain and with an older build. r²SCAN relaxed the atoms to 0.005 eV/Å without strain, and to 0.01 at each strain of the series. The saddle, to twice those forces, came from a minimum-mode search that tested its curvature and order once but not its ends, and was mostly followed by relaxations across that mode and our own Newton steps along it. HSE06 and PBEsol each moved the atoms again, without strain. Each method has its own lattice and elastic constants, and its cutoff's middle is 570 eV in r²SCAN, 510 eV in HSE06 and 510 eV in PBEsol. Each relaxed cell was searched for lower electronic states, with an open shell's net spin held. A strained one starts from the unstrained structure and magnetic order, so another form may come lower under strain. Dipoles come from the stress less the perfect supercell's, averaged over the defect's own symmetry. Charged formation energies have Kumagai and Oba's correction, with r²SCAN's static permittivity and its slope in the strain. Their dipoles take the band edge's own slope, in place of the program's estimated offset. A barrier is a plain difference of energies.", "known_error": "This kind missed its check against measurements. The main methods missed five measured migration volumes, all small, by 93% of their mean size on average. Only one was in a host with a gap, germanium, where r²SCAN has the right sign but over twice the size. No saddle's anisotropy was checked. A migration volume can depend on the supercell's size, mostly in oxides and Ge. In r²SCAN a larger supercell changed 13 of 77 migration volumes by over 10% and 0.5 Å³, with a median of 19% among those. Ten of them were among the 32 in oxides, and two among the five in Ge.", "definitions": "Strain and stress are positive in tension. The conventional cell's a lies along x and its b in the plane of x and y, and tensors are listed as xx, yy, zz, yz, xz and xy. The elastic dipole is minus the formation energy's slope in the strain, with the atoms' chemical potentials fixed. The relaxation volume is that energy's slope in the pressure, where 1 Å³ is 6.24 meV/GPa. It's the crystal's change of volume at a fixed number of sites. An atom's listed neighbours are only its nearest, and may leave out bonds that are over about a tenth longer. A charged defect's values depend on where its electrons go, and have the Fermi level tied to the valence band's top unless they name the conduction band. Where a strain splits either edge, dipoles and slopes take its mean. The barrier is the saddle's energy over the lowest form's, which needn't lie beside it, and leaves out the defect's formation. The migration dipole is the saddle's less the mean over the lowest form's orientations, and a positive migration volume means that pressure raises the barrier. Under biaxial strain the crystal is a film on the named plane with a free face, and under uniaxial stress a bar along the named direction with free sides, both by linear elasticity. Slopes are for the printed orientation under each equivalent plane or direction. The series takes at each sign the one that lowers the energy most, as if the defect could turn, and does so for the form and the saddle separately, so it gives the easiest copy of this hop, which needn't be enough for long-range travel. The barrier's slopes hold only while a strain splits the lowest form's orientations by less than kT.", "notes": ["Another form lay within 0.15 eV of the lowest, and could fall below it under strain.", "This charge needn't be the stable one at a given Fermi level.", "Without strain, one such path runs only along one line, or any equivalent one, and the search found none as low that spreads further.", "All the methods share a supercell and k-point that needn't have the host's symmetry. Where an unpaired electron has nearly equal orbitals to choose from, that can pick one or turn the dipole."], "host_crystal": {"space_group": "P3_121", "a_b_c_Å": {"r²SCAN": [4.987, 4.987, 5.675], "HSE06": [5.066, 5.066, 5.698], "PBEsol": [4.989, 4.989, 5.691]}, "volume_per_atom_Å3": {"r²SCAN": 13.58, "HSE06": 14.07, "PBEsol": 13.63}, "bulk_modulus_GPa": {"r²SCAN": 40, "HSE06": 37, "PBEsol": 36}, "elastic_constants_in_r²SCAN_GPa": {"C11": 62, "C12": 24, "C13": 25, "C33": 111, "C44": 34, "C66": 19}, "band_gap_eV": {"r²SCAN": 4.22, "HSE06": 5.51, "PBEsol": 3.38}, "gap_under_pressure_meV_per_GPa": {"r²SCAN": 41.7, "HSE06": 56.0, "PBEsol": 31.1}}, "lowest_form": {"charge": 2, "net_spin_μB": 1, "structure_in_r²SCAN": {"point_group_within_0.04_Å": "2", "in_words": "One Cu lies between the sites, with 2 O at 1.89 Å and 2 O at 2.17 to 2.18 Å. The host's other largest moves are O by 0.59 Å and O by 0.57 Å. The largest moments, in μB, are 0.69 on Cu.", "nearest_atoms_Å": ["Cu 0.00 0.00 0.00", "O -0.09 -1.83 0.48", "O -0.08 1.83 -0.47", "O 0.59 0.99 1.84", "O 0.58 -1.01 -1.84"]}, "Bader_charges_and_volumes_in_r²SCAN": "Cu +1.24 e and 10.7 Å³; the perfect host's Ge +2.56 e and 7.6 Å³; the perfect host's O -1.28 e and 16.6 Å³", "elastic_dipole_eV": {"r²SCAN": [-1.3, 3.9, 0.8, -1.6, 0.0, 0.0], "HSE06": [-1.3, 3.4, -0.2, -1.4, -0.2, 0.0], "PBEsol": [-1.1, 3.5, 1.0, -1.4, 0.0, 0.0]}, "relaxation_volume_Å3": {"r²SCAN": 4.8, "HSE06": 3.5, "PBEsol": 5.2}, "relaxation_volume_with_the_Fermi_level_at_the_conduction_band_Å3": {"r²SCAN": 18.1, "HSE06": 21.4, "PBEsol": 15.2}}, "saddle": {"charge": 2, "net_spin_μB": 1, "structure_in_r²SCAN": {"point_group_within_0.04_Å": "1", "in_words": "One Cu lies between the sites, with 3 O at 1.90 to 1.94 Å, 1 O at 2.20 Å and 1 Ge at 2.74 Å. The host's other largest moves are O by 0.30 Å. The largest moments, in μB, are 0.70 on Cu, 0.11 on O and 0.10 on O.", "nearest_atoms_Å": ["Cu 0.00 0.00 0.00", "O 1.35 0.91 0.99", "O -1.66 -0.89 0.33", "O 0.44 1.32 -1.35", "O 0.42 -2.02 -0.76", "Ge 1.56 2.24 -0.24"]}, "Bader_charges_and_volumes_in_r²SCAN": "Cu +1.23 e and 11.4 Å³", "elastic_dipole_eV": {"r²SCAN": [2.0, 1.3, 2.6, 0.0, -0.3, 0.9], "HSE06": [1.8, 1.1, 1.5, 0.3, -0.2, 0.6], "PBEsol": [2.1, 1.2, 2.6, 0.1, -0.5, 0.7]}, "relaxation_volume_Å3": {"r²SCAN": 7.1, "HSE06": 6.3, "PBEsol": 8.0}, "relaxation_volume_with_the_Fermi_level_at_the_conduction_band_Å3": {"r²SCAN": 20.5, "HSE06": 24.3, "PBEsol": 18.0}}, "hop": {"largest_moves_between_its_ends": "Cu by (-0.8, 0.5, 1.9) Å", "barrier_eV": {"r²SCAN": 0.19, "HSE06": 0.14, "PBEsol": 0.19}, "migration_dipole_eV": {"r²SCAN": [0.7, 0.0, 1.7, 0.0, -0.3, 0.9], "HSE06": [0.8, 0.1, 1.6, 0.3, -0.2, 0.6], "PBEsol": [0.8, 0.0, 1.7, 0.1, -0.5, 0.7]}, "migration_volume_Å3": {"r²SCAN": 2.3, "HSE06": 2.8, "PBEsol": 2.8}, "slopes_of_the_barrier": {"meV_per_%_of_biaxial_strain": {"(0 0 1)": {"r²SCAN": 1, "HSE06": -1, "PBEsol": -1}}, "meV_per_%_of_strain_under_uniaxial_stress": {"[1 0 0]": {"r²SCAN": -4, "HSE06": -5, "PBEsol": -6}, "[1 1 0]": {"r²SCAN": -7, "HSE06": -4, "PBEsol": -5}, "[0 1 0]": {"r²SCAN": 13, "HSE06": 8, "PBEsol": 10}}}, "classical_rates_with_an_assumed_prefactor_of_1e13_per_s": {"at_400_°C": "A method's barrier is under 3 kT, so such a rate doesn't apply."}}, "agreement_of_the_methods": "Each of the defect's volumes and slopes has 3 methods. Of the 6 that aren't close to zero, they agree on every sign, and their range is a median 28% of the largest size.", "series_in_r²SCAN": {"hydrostatic_pressure": {"volume_change_%": [-1.5, 0.0, 1.5], "pressure_GPa": [0.62, 0.0, -0.58], "lowest_form": {"mean_distance_from_Cu_to_its_2_nearest_O_Å": [1.889, 1.892, 1.893]}, "saddle": {"mean_distance_from_Cu_to_its_3_nearest_O_Å": [1.918, 1.92, 1.922]}, "barrier_eV": [0.202, 0.194, 0.185]}, "biaxial_strain_on_(0 0 1)": {"strain_%": [-2.0, -1.0, 0.0, 1.0, 2.0], "stress_GPa": [-1.6, -0.77, 0.0, 0.72, 1.4], "volume_change_per_unit_strain": 1.54, "lowest_form": {"mean_distance_from_Cu_to_its_2_nearest_O_Å": [1.884, 1.888, 1.892, 1.894, 1.897]}, "saddle": {"mean_distance_from_Cu_to_its_3_nearest_O_Å": [1.913, 1.916, 1.92, 1.925, 1.931]}, "barrier_eV": [0.191, 0.192, 0.194, 0.195, 0.196]}, "uniaxial_stress_along_[1 0 0]_unless_another_is_named": {"strain_%": [-1.0, 0.0, 1.0], "stress_GPa": [-0.51, 0.0, 0.51], "volume_change_per_unit_strain": 0.52, "lowest_form": {"direction": ["[1 0 0]", null, "[1 1 0]"], "mean_distance_from_Cu_to_its_2_nearest_O_Å": [1.895, 1.892, 1.895]}, "saddle": {"direction": ["[0 1 0]", null, "[1 1 0]"], "mean_distance_from_Cu_to_its_3_nearest_O_Å": [1.922, 1.92, 1.924]}, "barrier_eV": [0.215, 0.194, 0.203]}}, "run_times": ["r²SCAN relaxation and search for lower states of the perfect supercell, in the DFT code (126 atoms): 163 s on 8 vCPUs (AMD EPYC).", "r²SCAN relaxation and search for lower states, in the DFT code (127 atoms): 297 s on 8 vCPUs (AMD EPYC 9755).", "r²SCAN relaxations and searches for lower states under strain of the perfect supercell, in the DFT code, 5 runs (126 atoms): 282 to 510 s each on 8 vCPUs (AMD EPYC).", "r²SCAN relaxations and searches for lower states under strain, in the DFT code (127 atoms): 1,738 s on 8 vCPUs (AMD EPYC 9755).", "r²SCAN saddle search and search for lower states, in the DFT code (127 atoms): 1,759 s on 8 vCPUs (AMD EPYC 9755).", "r²SCAN saddle searches and searches for lower states under strain, in the DFT code (127 atoms): 4,294 s on 8 vCPUs (AMD EPYC 9755).", "HSE06 relaxation and search for lower states of the perfect supercell, in the DFT code (126 atoms): 28 s on one H200.", "HSE06 relaxation and search for lower states, in the DFT code (127 atoms): 37 s on one H100.", "HSE06 saddle search and search for lower states, in the DFT code (127 atoms): 89 s on one H100.", "PBEsol relaxation and search for lower states of the perfect supercell, in the DFT code (126 atoms): 83 s on 8 vCPUs (AMD EPYC).", "PBEsol relaxation and search for lower states, in the DFT code (127 atoms): 215 s on 8 vCPUs (AMD EPYC 9755).", "PBEsol saddle search and search for lower states, in the DFT code (127 atoms): 363 s on 8 vCPUs (AMD EPYC 9755)."]}